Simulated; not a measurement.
{"formula": "SrCa3Zn4", "space_group": "P4/mmm", "property": "electric field gradients and quadrupole couplings", "method": {"name": "r²SCAN", "program": "dft", "known_error": "In our tests on 74 crystals, 83 quadrupole couplings of various elements lay typically 10% from the measured ones, and within 25% four times in five, though small ones can be far off."}, "notes": ["The gradients are for atoms at rest. Vzz is the tensor's principal value of largest size. A coupling is the size of eQVzz/h, for the isotope's tabulated quadrupole moment Q (Stone, IAEA, INDC(NDS)-0833, 2021). A site's number counts its element's sites in the structure's order."], "caution": "Some of these results are doubtful; see the notes after them.", "values": {"sites": {"Sr": {"Vzz_1e21_V_per_m2": 0.56, "asymmetry": 0.0, "isotope": "87Sr", "quadrupole_coupling_size_MHz": 4.13, "highest_NQR_line_MHz": 0.688}, "Ca1": {"Vzz_1e21_V_per_m2": 1.03, "asymmetry": 0.0, "isotope": "43Ca", "quadrupole_coupling_size_MHz": 1.02, "highest_NQR_line_MHz": 0.218}, "Ca2": {"Vzz_1e21_V_per_m2": -0.51, "asymmetry": 0.0, "isotope": "43Ca", "quadrupole_coupling_size_MHz": 0.505, "highest_NQR_line_MHz": 0.108}, "Ca3": {"Vzz_1e21_V_per_m2": 0.28, "asymmetry": 0.0, "isotope": "43Ca", "quadrupole_coupling_size_MHz": 0.279, "highest_NQR_line_MHz": 0.06}, "Zn": {"Vzz_1e21_V_per_m2": 0.71, "asymmetry": 0.64, "Vzz_axis": "at right angles to c", "isotope": "67Zn", "quadrupole_coupling_size_MHz": 2.1, "highest_NQR_line_MHz": 0.589}}}, "structure": {"cell": {"a": 5.274, "c": 7.367}, "sites": [["Sr", "1a", 0, 0, 0], ["Ca", "1b", 0, 0, 0.5], ["Ca", "1c", 0.5, 0.5, 0], ["Ca", "1d", 0.5, 0.5, 0.5], ["Zn", "4i", 0, 0.5, 0.2648]], "relaxed_in": "r²SCAN", "starting_structure": "a calculated one from the Alexandria database"}, "ground_state": {"method": "r²SCAN", "program": "dft", "energy_above_hull_meV_per_atom": 43, "magnetic_order": "none"}, "notes_on_the_results": {"notes": ["At Sr, Ca1, Ca2 and Ca3, a coarser mesh of k-points may change the gradient by up to a quarter, or by 0.04 × 10²¹ V/m² where it is small."]}, "run_times": {"this_property": ["r²SCAN single point with electric field gradients (8 atoms, 1,936 k-points): 11 s on 16 vCPUs (AMD EPYC).", "r²SCAN single point with electric field gradients (8 atoms, 864 k-points): 25 s on 4 vCPUs (AMD EPYC).", "Together these used 4.6 vCPU-minutes."]}}